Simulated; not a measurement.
{"formula": "InGaS3", "space_group": "P1", "property": "Bader charges", "method": {"name": "r²SCAN+rVV10, with Bader's analysis of the density", "program": "our DFT code", "known_error": "In our tests on over 100 crystals, our DFT code's and VASP's mean charges of an element differed by 0.01 e in the median, and by about 0.3 e at most, in perchlorates, where our DFT code's match a calculation with all the electrons."}, "notes": ["Sites are numbered by element in the order of the structure's list, and are given only where an element's atoms differ by 0.05 e or more.", "A Bader charge is not an oxidation state: in a salt it's usually smaller, and in an alloy it also counts how the atoms share the space.", "Our own script averages the atoms' charges, and gives any maximum of the density on a bond between two like atoms of a non-metal or metalloid to those atoms."], "caution": "The crystal's structure or ground state is in some doubt; see the notes after the results.", "values": {"mean_charges_e": {"In": 1.4, "Ga": 1.31, "S": -0.9}, "charges_of_unlike_sites_e": {"In1": 1.34, "In2": 1.45, "In3": 1.45, "In4": 1.34, "In5": 1.45, "S1": -1.0, "S2": -0.9, "S3": -0.91, "S4": -0.96, "S5": -0.89, "S6": -1.0, "S7": -0.85, "S8": -0.99, "S9": -0.9, "S10": -0.84, "S11": -0.91, "S12": -0.82, "S13": -0.85, "S14": -0.85, "S15": -0.89}, "mean_basin_volumes_Å3": {"In": 16.3, "Ga": 12.7, "S": 28.3}}, "structure": {"cell": {"a": 6.625, "b": 6.616, "c": 15.143, "alpha": 82.13, "beta": 85.87, "gamma": 60}, "sites": [["In", "1a", 0, 0, 0], ["In", "1a", -0.0095, 0.5864, 0.2643], ["In", "1a", 0.3277, 0.9339, 0.2645], ["In", "1a", 0.3368, 0.3343, 0.0005], ["In", "1a", 0.6746, 0.2399, 0.2723], ["Ga", "1a", 0.0218, 0.4032, 0.7084], ["Ga", "1a", 0.3099, 0.7591, 0.7085], ["Ga", "1a", 0.3476, 0.4928, 0.5139], ["Ga", "1a", 0.6655, 0.8425, 0.5782], ["Ga", "1a", 0.6649, 0.6664, 0.0155], ["S", "1a", 0.0018, 0.9477, 0.1635], ["S", "1a", 0.0101, 0.0767, 0.7611], ["S", "1a", 0.3236, 0.4188, 0.7597], ["S", "1a", 0.3276, 0.5646, 0.3522], ["S", "1a", 0.327, 0.8299, 0.5511], ["S", "1a", 0.3373, 0.291, 0.1636], ["S", "1a", 0.3653, 0.6865, 0.9403], ["S", "1a", 0.6584, 0.6185, 0.1629], ["S", "1a", 0.6633, 0.8862, 0.3526], ["S", "1a", 0.6859, 0.1676, 0.5398], ["S", "1a", 0.6654, 0.7433, 0.7325], ["S", "1a", 0.6676, 0.9907, 0.9388], ["S", "1a", 0.9715, 0.3829, 0.9431], ["S", "1a", 0.9998, 0.229, 0.3522], ["S", "1a", 1.0054, 0.492, 0.551]], "relaxed_in": "r²SCAN+rVV10", "starting_structure": "a calculated one from the Materials Project"}, "ground_state": {"method": "r²SCAN+rVV10", "program": "our DFT code", "energy_above_hull_meV_per_atom": 51, "magnetic_order": "none"}, "notes_on_the_results": {"notes": ["The remaining notes are on the crystal's structure and ground state.", "The crystal's relaxation moved far from the starting structure.", "The crystal lies 51 meV per atom above another structure of this formula, one from the Materials Project in space group Cmc2_1.", "At its size, the gap in r²SCAN+rVV10 is typically 20 to 40% too narrow, by our tests, and can be under half the real one."]}, "run_times": {"this_property": ["Our DFT code, r²SCAN+rVV10 single point with Bader charges (25 atoms, 72 k-points): 65 s on 16 vCPUs (Intel Xeon)."]}}